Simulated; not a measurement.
{"formula": "Zr7Co2Au2", "space_group": "Imm2", "property": "plasma frequency and Fermi velocity", "method": {"name": "r²SCAN", "program": "The DFT code and BoltzTraP2 26.3.1", "known_error": "In our tests on 28 metals, its plasma frequencies missed the measured ones by 13% in the median and were mostly too high, most of all in the magnets Fe and FeSn, at 1.7 and 2.6 times the measured."}, "notes": ["BoltzTraP2 interpolated the bands from 176 irreducible k-points. The sums over the Fermi surface are at 300 K, without spin–orbit coupling. The plasma frequency is Drude's, unscreened. All electrons are taken to have one mean free path λ, which isn't calculated. Correlations that make electrons heavier are left out.", "The remaining notes are on the crystal's structure and ground state.", "r²SCAN puts the magnetic metals Cr, Fe and Co too low in energy beside many of their compounds, so one that has been made can seem unstable, most of all where that element is among its competing phases."], "values": {"plasma_frequency_eV": 2.41, "rms_fermi_velocity_1e5_m_per_s": 2.4, "resistivity_times_mean_free_path_1e-16_ohm_m2": 22.3, "lowest_plasma_frequency_eV": 1.48, "highest_plasma_frequency_eV": 3.54, "resistivity_times_mean_free_path_along_best_axis_1e-16_ohm_m2": 10.8, "resistivity_times_mean_free_path_along_worst_axis_1e-16_ohm_m2": 47.7}, "structure": {"cell": {"a": 3.335, "b": 14.351, "c": 9.238}, "sites": [["Zr", "2a", 0, 0, 0], ["Zr", "4d", 0, 0.1285, 0.4224], ["Zr", "4d", 0, 0.3149, 0.6285], ["Zr", "4d", 0, 0.3564, 0.2756], ["Co", "4d", 0, 0.2352, 0.9387], ["Au", "2a", 0, 0, 0.6614], ["Au", "2b", 0, 0.5, 0.7601]], "relaxed_in": "r²SCAN", "starting_structure": "a calculated one from the Alexandria database"}, "ground_state": {"method": "r²SCAN", "program": "dft", "energy_above_hull_meV_per_atom": 83, "magnetic_order": "none"}, "notes_on_the_results": {"notes": ["The plasma frequency is 3.54 eV along a, 1.63 along c and 1.48 along b, with a root mean square of 2.41. On their own k-mesh, these sums have 0.78 states per eV and atom at the Fermi level.", "The resistivity times λ is 10.8 × 10⁻¹⁶ Ω m² along a, 47.2 along c and 47.7 along b, with a harmonic mean of 22.3."]}, "run_times": {"this_property": ["r²SCAN single point with band energies, 3 runs (11 atoms, 216 k-points): from 11 s (bands at 72 k-points) to 36 s (bands at 320 k-points) on 16 vCPUs (AMD EPYC), summing to 71 s.", "BoltzTraP2, band interpolation and Boltzmann transport, 2 runs (11 atoms, 10 bands): 4 s (72 irreducible k-points) and 4 s (176 irreducible k-points) on 4 vCPUs (AMD EPYC).", "Together these used 19 vCPU-minutes."]}}